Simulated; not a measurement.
{"series": "Knocking Fe, kicked with any ligands of its own, off Fe, along the normal", "what_changes": "the face and its ending, and with them the slab", "about": "These values are gathered from the members' own records, and the series may have further members that aren't given here. A pair of members is compared in the methods that have both. The methods disagree on it if two put it in opposite orders, each by more than any stated margin, and it's otherwise too close to tell if one is within that margin. Signs are counted likewise. A percentage is null where the mean size is within the margin. Agreement between methods doesn't show that they're right.", "quantities": [{"quantity": "the least kick that takes it off, in eV", "methods_and_checks": ["Molecular dynamics in r²SCAN in VASP, on few k-points, with each threshold found to within 3%. Where surfaces are compared, each has one site, chosen for its few bonds to the host, and beside a foreign atom if any is. It needn't be the easiest site. A group's atoms all get the same velocity, and the threshold for a recoil of just one of them could be quite different. A sample was searched again in other functionals. Three thresholds in r²SCAN were checked against electron-beam damage. A threshold's largest part is the energy to free an atom, which was checked by 24 elements' cohesive energies, without zero-point or spin–orbit terms. In r²SCAN those are a mean of 0.36 eV (6%) off, and the differences between elements 0.51 eV (25%), of which 94% have the right sign. The three thresholds meet the marks that were set beforehand, but those differences miss theirs, of 20%, so a comparison between elemental solids is rough."], "members": [{"member": "bare Fe(100): Fe from atom 48, with 9 bonds to Fe", "r²SCAN": 5.64}, {"member": "bare Fe(110): Fe from atom 48, with 10 bonds to Fe", "r²SCAN": 5.94}]}, {"quantity": "the frozen removal energy, in eV", "methods_and_checks": ["In VASP, on few k-points. The energy to take the kicked atoms far away with every atom frozen, theirs and the slab's, as single points on the r²SCAN structure. The slab and the free atoms are each neutral, and each the lowest that a few starting spins led to. The other methods start from r²SCAN's electronic states, and only rVV10 has long-range dispersion. Nothing relaxes, so it's more than a desorption energy. It can't be measured."], "members": [{"member": "bare Fe(100): Fe from atom 48, with 9 bonds to Fe", "r²SCAN": 5.42, "r²SCAN+rVV10": 5.7, "PBEsol": 6.18, "RPBE": 4.69}, {"member": "bare Fe(110): Fe from atom 48, with 10 bonds to Fe", "r²SCAN": 5.54, "r²SCAN+rVV10": 5.82, "PBEsol": 6.83, "RPBE": 5.13}], "agreement": {"margin": 0.1, "all methods": {"on_each_member's_sign": {"agree": 2, "disagree": 0}, "on_each_pair's_order": {"agree": 1, "disagree": 0}}, "r²SCAN+rVV10 against r²SCAN": {"on_each_member's_sign": {"agree": 2, "disagree": 0}, "on_each_pair's_order": {"agree": 1, "disagree": 0}, "mean_difference": 0.28, "mean_absolute_difference_as_percent_of_the_mean_size": 5.1, "mean_absolute_difference_in_changes_between_members_as_percent_of_their_mean_size": 0.0}, "PBEsol against r²SCAN": {"on_each_member's_sign": {"agree": 2, "disagree": 0}, "on_each_pair's_order": {"agree": 1, "disagree": 0}, "mean_difference": 1.02, "mean_absolute_difference_as_percent_of_the_mean_size": 18.7, "mean_absolute_difference_in_changes_between_members_as_percent_of_their_mean_size": 441.7}, "RPBE against r²SCAN": {"on_each_member's_sign": {"agree": 2, "disagree": 0}, "on_each_pair's_order": {"agree": 1, "disagree": 0}, "mean_difference": -0.57, "mean_absolute_difference_as_percent_of_the_mean_size": 10.4, "mean_absolute_difference_in_changes_between_members_as_percent_of_their_mean_size": 266.7}}}]}